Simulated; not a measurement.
{"property": "XPS core-level shifts at a defect", "host": "4H-SiC", "formula": "SiC", "space_group": "P6_3mc", "defect": "an interstitial Ir", "symbol": "Ir_i(+3)", "charge": 3, "series": ["Core-level shifts of Ir in 4H-SiC", "Core-level shifts of the host's atoms around an interstitial guest in 4H-SiC"], "method": "Every value is calculated by DFT, and not measured, in the plane-wave PAW program VASP 6.6.1. The cell has 160 sites, on a lattice from r²SCAN in our DFT code, with one mean-value k-point, a cutoff of 410 eV and the PAW files C, Ir and Si_GW. The start is the lowest state of this charge in an earlier search of many sites, shapes and spins, in r²SCAN and HSE06. Its relaxation is in the meta-GGA r²SCAN, as a closed shell. That state's bonds, charges and core levels are used to choose at most three atoms, within 5.5 Å of the defect. On that structure, r²SCAN, the screened hybrid HSE06 and the GGA PBEsol give each one's binding energy as the difference of two total energies (ΔSCF), without and with a whole core hole. Its electron leaves the cell, the valence electrons relax, and the atoms and the other core electrons are held. The hole has no spin, and there is no spin–orbit coupling. Such an energy holds a constant of the PAW file, so only its shift is given, from a reference in the same supercell. Our own code aligns each cell with the perfect one by its far atoms' core levels, and takes out the potential of a charged defect's images, as Kumagai and Oba's point charges (Phys. Rev. B 89, 195205) in the crystal's calculated static permittivity. Bader charges are from critic2, with the smooth valence density summed in the whole density's basins, so they can differ from all-electron ones. The warm-ups start from neutral atoms' density, which in a charged cell draws a harmless warning from VASP's mixer (BRMIX).", "definitions": "A positive shift is to a higher binding energy. It's that between two peaks of one sample, with one Fermi level, in the limit of few defects. A defect that moves the Fermi level also moves all the peaks together, which isn't counted. A charged defect's own potential is counted, with no screening by free carriers or by a nearby defect of the other sign. The initial-state part is from the Kohn–Sham core level in the ground state, and the screening part is the rest, which is negative where the electrons screen the hole better than at the reference. The final state is the one that an SCF with a closed shell reached, and there are no satellites, widths or intensities. Few atoms lie beside a dilute defect, so a shift doesn't show that its peak could be seen. A small v is a vacancy.", "lab_check": "This method missed its lab check, whose mark was a mean miss of 25%. On 36 shifts of a host's atom with one or two known bonds changed, r²SCAN's mean miss was 0.63 eV, or 56% of the measured shifts' mean size (59% in HSE06 and 52% in PBEsol). Of the 34 that were measured at 0.3 eV or more, it gave 33 the right sign and 1 almost no shift, but it gave the smaller shift of Si–H in silicon the wrong sign. All are lines of O, C, Si, Ge or As, so no metal's line was checked, and none was measured at a lone defect in a bulk crystal. They are of the same bond at a surface, at an interface or in a film, where its strain, screening and charge differ. Our shift was too large in 13 of the 14 where our defect was charged (mostly O–H), and too small in 15 of the 22 where it was neutral. On 6 shifts between two forms of a guest, mostly in heavily doped or implanted samples, r²SCAN's mean miss was 2.55 eV (89%), with every sign right. Most of that miss is from two shifts in SiO₂ between forms of opposite charge, which it made about 2.5 times too large.", "known_error": "In our tests in r²SCAN, a cell about twice as large moved 35 shifts at 16 charged defects by a mean 0.02 eV (1.5% of their mean size) and at most 0.08, and 12 shifts at 6 neutral ones by a mean 0.04 eV (6%) and at most 0.15, at a deep defect in silicon. A cutoff of 600 eV with harder PAW files for the light elements moved 20 shifts by a mean 0.01 eV (0.7%). Like atoms' core levels in the perfect cells differ by up to 0.04 eV, and mostly by under 0.01, so a shift of under 0.1 eV means little. Searching 47 defects again, with three times the random moves, found a state that was over 0.1 eV lower at 5 of their 154 stable charges (3%), all in oxides.", "notes": ["A list of an atom's neighbours stops at twelve or fourteen, and may skip mere contacts, so more atoms can lie within its range of lengths.", "Ir's PAW file holds its 5s and 5p shells frozen. It wasn't tested, but in our tests on gas molecules such files made W's and Pt's 4f shifts 31 and 4% larger than all-electron ΔSCF's in PySCF.", "In our tests on a few gas molecules, the frozen core of this PAW file for Si made Si 2p shifts about 10% larger than all-electron ΔSCF's in PySCF with bonds to F or Cl, and about 20% with bonds to O."], "lines": [{"line": "Ir 4f", "atom": "Ir1", "which": "the defect's own Ir", "neighbours_in_r²SCAN": "6 C at 2.18 to 2.21 Å and 6 Si at 2.20 to 2.69 Å", "Bader_charge_in_r²SCAN_e": -0.12, "against": "the line of Ir_Si(+1) in the same crystal", "shift_eV": {"r²SCAN": 1.57, "HSE06": 1.65, "PBEsol": 1.57}, "agreement_between_methods": "The three methods agree on the sign. They span 0.08 eV, or 5% of their mean size.", "parts_in_r²SCAN_eV": {"initial_state": 1.55, "screening": 0.02}, "alignment_and_images_included_in_r²SCAN_eV": 0.78, "reference_sites_in_r²SCAN": [{"neighbours": "4 C at 1.98 to 1.99 Å", "Bader_charge_e": 0.6}]}, {"line": "Si 2p", "atom": "Si7", "which": "the Si whose bonds the defect changes most, or one of several such, which is on or near a site of its own, 2.2 Å from the nearest part of the defect", "neighbours_in_r²SCAN": "4 C at 1.75 to 2.04 Å and 1 Ir at 2.20 Å", "Bader_charge_in_r²SCAN_e": 2.66, "against": "the line of Si on the same kind of site in the perfect crystal", "shift_eV": {"r²SCAN": 2.07, "HSE06": 2.19, "PBEsol": 1.98}, "shift_from_the_mean_line_of_all_its_sites_eV": {"r²SCAN": 2.09, "HSE06": 2.21, "PBEsol": 2.0}, "agreement_between_methods": "The three methods agree on the sign. They span 0.21 eV, or 10% of their mean size.", "parts_in_r²SCAN_eV": {"initial_state": 2.28, "screening": -0.21}, "alignment_and_images_included_in_r²SCAN_eV": 1.1, "reference_sites_in_r²SCAN": [{"share": 0.5, "neighbours": "4 C at 1.88 to 1.89 Å", "Bader_charge_e": 2.74, "shift_from_the_mean_eV": -0.02}, {"is_this_atom's": true, "share": 0.5, "neighbours": "4 C at 1.89 to 1.90 Å", "Bader_charge_e": 2.73, "shift_from_the_mean_eV": 0.02}]}, {"line": "C 1s", "atom": "C9", "which": "the C whose bonds the defect changes most, or one of several such, which is on or near a site of its own, 2.2 Å from the nearest part of the defect", "neighbours_in_r²SCAN": "4 Si at 1.92 to 2.02 Å and 1 Ir at 2.21 Å", "Bader_charge_in_r²SCAN_e": -2.35, "against": "the line of C on the same kind of site in the perfect crystal", "shift_eV": {"r²SCAN": 2.19, "HSE06": 2.27, "PBEsol": 2.13}, "shift_from_the_mean_line_of_all_its_sites_eV": {"r²SCAN": 2.21, "HSE06": 2.3, "PBEsol": 2.15}, "agreement_between_methods": "The three methods agree on the sign. They span 0.14 eV, or 6% of their mean size.", "parts_in_r²SCAN_eV": {"initial_state": 2.48, "screening": -0.29}, "alignment_and_images_included_in_r²SCAN_eV": 1.09, "reference_sites_in_r²SCAN": [{"share": 0.5, "neighbours": "4 Si at 1.88 to 1.90 Å", "Bader_charge_e": -2.73, "shift_from_the_mean_eV": -0.03}, {"is_this_atom's": true, "share": 0.5, "neighbours": "4 Si at 1.89 Å", "Bader_charge_e": -2.73, "shift_from_the_mean_eV": 0.03}]}], "structure_in_r²SCAN": {"shape": "One Ir lies between the sites, with 6 C at 2.18 to 2.21 Å and 6 Si at 2.20 to 2.69 Å.", "largest_force_eV_per_Å": 0.01, "triplet_above_the_closed_shell_at_this_structure_and_k_point_eV": 2.07, "nearest_and_most_shifted_atoms": {"columns": "atom, x, y and z (Å from the defect's middle), Bader charge (e), and initial-state shift (eV; C 1s, Ir 4f and Si 2p) from its own site in the perfect crystal, or for one of the defect's own atoms from its reference", "rows": ["Ir1 0.000 0.000 0.000 -0.12 +1.55", "C2 1.541 0.893 1.249 -2.44 +2.23", "C3 -1.548 0.891 1.247 -2.45 +2.24", "C4 -0.007 -1.785 1.251 -2.44 +2.24", "Si5 -0.009 -2.057 -0.767 +2.67 +2.26", "Si6 -1.786 1.022 -0.767 +2.67 +2.28", "Si7 1.780 1.032 -0.769 +2.66 +2.28", "C8 1.546 -0.899 -1.299 -2.35 +2.47", "C9 0.001 1.789 -1.300 -2.35 +2.48", "C10 -1.552 -0.896 -1.298 -2.36 +2.47", "Si11 1.605 -0.930 1.936 +2.73 +1.45", "Si12 -0.002 1.860 1.936 +2.73 +1.45", "Si13 -1.616 -0.933 1.938 +2.73 +1.45", "Si14 3.105 -1.793 -0.641 +2.73 +1.11", "Si15 -0.002 3.588 -0.639 +2.73 +1.12", "Si16 -3.111 -1.797 -0.639 +2.73 +1.13"]}, "references": {"Ir_Si(+1)": "One Ir lies on a 4-fold site of Si, with 4 C at 1.98 to 1.99 Å. The site of Si that holds Ir is of kind 1 of 2, which has 4 C at 1.88 to 1.89 Å in the perfect crystal."}, "primitive_cell_Å": ["3.0779 0.0000 0.0000", "-1.5390 2.6655 0.0000", "0.0000 0.0000 10.0772"], "supercell_matrix": [[0, 4, 0], [2, -1, -1], [-5, -2, 0]], "nearest_image_Å": 12.3}, "run_times": ["r²SCAN relaxation in VASP, with core levels and a triplet's single point, 2 runs (160 to 161 atoms): 465 to 521 s each on 16 vCPUs (AMD EPYC).", "r²SCAN relaxation of the perfect cell in VASP, with core levels and Bader charges (160 atoms): 369 s on 16 vCPUs (AMD EPYC).", "r²SCAN single point in VASP, and its Bader charges in critic2, 3 runs (160 to 161 atoms): 201 to 268 s each on 16 vCPUs (AMD EPYC, Intel Xeon).", "r²SCAN single points without a core hole and with each, in VASP, from a semilocal warm-up, 4 runs (160 to 161 atoms): 244 to 752 s each on 16 vCPUs (AMD EPYC, Intel Xeon).", "HSE06 single point without a core hole, in VASP, from a semilocal warm-up, 3 runs (160 to 161 atoms): 626 to 669 s each on 16 vCPUs (AMD EPYC, Intel Xeon).", "HSE06 single point with a core hole, in VASP, from a semilocal warm-up, 8 runs (160 to 161 atoms): 397 to 959 s each on 16 vCPUs (AMD EPYC).", "PBEsol single points without a core hole and with each, in VASP, from a semilocal warm-up, 4 runs (160 to 161 atoms): 138 to 883 s each on 16 vCPUs (AMD EPYC).", "PBEsol single point without a core hole, in VASP, from a semilocal warm-up (160 atoms): 72 s on 16 vCPUs (AMD EPYC)."]}